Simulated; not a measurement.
{"formula": "BP", "crystal": "BP", "space_group": "F-43m", "property": "how much a point defect lowers the lattice thermal conductivity", "of": {"defect": "Cl on P's site", "site": "4c (0.25, 0.25, 0.25)", "charge": 0, "unpaired_electrons": 0, "masses_amu": {"Cl": 35.4, "P": 31.0}, "1e20_per_cm3_as_percent_of_the_atoms": 0.12}, "method": {"programs": "VASP 6.6.1, with our own scripts for the relaxations and force constants", "steps": ["The defect's spin and starting structure were taken from a separate search of ours in VASP, among several structures.", "The aim was to relax it in r²SCAN in supercells of 64 and 216 sites, and in HSE06 and PBEsol in 64, and to take its force constants from moving the nearby atoms by ±0.02 Å, for its scattering of phonons. The runs have a cutoff of 420 eV and one k-point, away from Γ, but for r²SCAN's relaxation in the small supercell, which has 4 symmetric ones."], "sites_in_the_supercells": {"small": 64, "large": 216}}, "no_result": "Its force constants in r²SCAN, in the small supercell, leave one distortion unstable, but relaxing along that gained under 1 meV. So either its well is too flat for these force constants to resolve, or the single k-point has softened it, and no harmonic scattering rates can be given.", "structure": {"host": {"cell_in_Å": {"r²SCAN": {"a": 4.532}, "HSE06": {"a": 4.516}, "PBEsol": {"a": 4.521}}, "sites_in_r²SCAN": [["B", "4a", 0.0, 0.0, 0.0], ["P", "4c", 0.25, 0.25, 0.25]], "starting_structure": "a measured one from the Crystallography Open Database"}}, "run_times": ["r²SCAN relaxation in VASP, 2 runs (64 atoms): 261 to 370 s each on 32 vCPUs (AMD EPYC, Intel Xeon).", "r²SCAN relaxation in VASP, 2 runs (64 atoms): 35 to 40 s each on 16 vCPUs (AMD EPYC, Intel Xeon).", "r²SCAN force constants in VASP, 2 runs (64 atoms): 674 to 793 s each on 16 vCPUs (AMD EPYC).", "the change in the force constants, and the supercell's stability, 2 runs: 2 s each on 4 vCPUs (AMD EPYC)."]}